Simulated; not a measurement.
{"formula": "InTa3S6", "space_group": "P6_3/mcm", "property": "band gap", "method": {"name": "HSE06, without phonons or spin–orbit coupling, but for the values that name the coupling", "program": "dft", "known_error": "In our tests HSE06 closed several narrow gaps, of up to 0.3 eV, and an optical one of 0.75 eV. A zero can also be false where the real crystal has a lower symmetry."}, "notes": ["The calculation keeps the crystal's symmetry, so it could miss a gap that needs orbitals or charges to order, or atoms to pair."], "structure": {"cell": {"a": 5.784, "c": 15.856}, "sites": [["In", "2b", 0, 0, 0], ["Ta", "2a", 0, 0, 0.25], ["Ta", "4c", "1/3", "2/3", 0.25], ["S", "12k", 0.3333, 0, 0.1522]], "relaxed_in": "r²SCAN", "starting_structure": "a guess, made by putting other elements into another crystal's structure, and relaxing or resizing it with learned potentials"}, "values": {"band_gap_eV": 0.0, "band_gap_with_spin_orbit_eV": 0.0}, "ground_state": {"method": "r²SCAN", "program": "dft", "energy_above_hull_meV_per_atom": 0, "band_gap_eV": 0.0, "band_gap_with_spin_orbit_eV": 0.0, "magnetic_order": "none"}, "notes_on_the_results": {"notes": ["When HSE06 is made self-consistent with spin–orbit coupling, there is still no gap."]}, "run_times": {"this_property": ["HSE06 single point with band energies (20 atoms, 50 k-points, bands at 7 k-points): 61 s on 16 vCPUs (AMD EPYC).", "HSE06 single point (20 atoms, 50 k-points): 24 s on 16 vCPUs (AMD EPYC).", "r²SCAN+SOC single point with band energies (20 atoms, 108 k-points, with a search for the band edges over many further k-points): 19 s on 16 vCPUs (AMD EPYC).", "HSE06+SOC single point with band energies (20 atoms, 50 k-points, bands at 2 k-points): 8.3 min on 16 vCPUs (AMD EPYC).", "Together these used 2.7 vCPU-hours."]}}